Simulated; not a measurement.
{"formula": "NaVN2", "space_group": "I-42d", "property": "orbital make-up of the electronic states", "method": {"name": "r²SCAN, with Löwdin's projections of the states", "program": "our DFT code", "known_error": "In our tests on 61 crystals, our DFT code and VASP agreed within 0.05 eV on a centre and 1 point on a share nine times in ten, but another choice of orbitals often changes a share by 10 to 60% of itself, and typically moves a centre by 0.1 eV, or by 0.3 for an early metal's d and 0.7 for a metal's p."}, "notes": ["Our DFT code projects the states on free atoms' orbitals, made orthogonal by Löwdin's method, and our own script averages over energy, so counts and shares are approximate.", "A shell's centre is the mean energy of the middle 80% of its filled states, over all its element's atoms, and its marks are the means around their 10% and 90% points. Its count includes its share of the bonds, so a formally empty shell has one too.", "What a shell has below the lowest energy that is counted, as in the 2s bands of N, O and F, is left out, so its count can be short.", "Energies are from the valence-band top, and states are counted down to −12 eV. A shell may have gaps between its marks, so its centre is a mean and needn't be a level. Weight in a distant band can pull a mark far out, and the centre too.", "The shares of the highest filled and the lowest empty state are means over any states that are degenerate with them. Those within 0.3 eV can differ, since a flatter band nearby can outweigh that state.", "The rest of the states lies in shells that aren't named, such as most elements' outer s, or in no orbital, as between the atoms. Most metals' empty p shells aren't projected on, so their neighbours' counts and shares take in part of that weight.", "The remaining notes are on the crystal's structure and ground state.", "The crystal lies 11 meV per atom above another structure of this formula, one from our own calculations in space group Pna2_1.", "The gap in r²SCAN is typically 20 to 30% too narrow, by our tests."], "values": {"filled_shells": {"V 3d": {"electrons_per_atom": 3.1, "centre_eV": -2.89, "lower_mark_eV": -3.6, "upper_mark_eV": -1.2}, "N 2p": {"electrons_per_atom": 4.1, "centre_eV": -2.17, "lower_mark_eV": -3.5, "upper_mark_eV": -0.4}}, "shares_within_0.3_eV_of_the_valence_band_top_percent": {"N 2p": 91, "V 3d": 5, "the rest": 4}, "shares_within_0.3_eV_of_the_conduction_band_bottom_percent": {"V 3d": 88, "N 2p": 8, "the rest": 4}, "shares_of_the_highest_filled_state_percent": {"N 2p": 95, "V 3d": 2, "the rest": 3}, "shares_of_the_lowest_empty_state_percent": {"V 3d": 99, "the rest": 1}}, "structure": {"cell": {"a": 5.138, "c": 8.147}, "sites": [["Na", "4a", 0, 0, 0], ["V", "4b", 0, 0, 0.5], ["N", "8d", 0.3568, 0.25, 0.125]], "relaxed_in": "r²SCAN", "starting_structure": "a calculated one from the Alexandria database"}, "ground_state": {"method": "r²SCAN", "program": "our DFT code", "energy_above_hull_meV_per_atom": 11, "magnetic_order": "none"}, "run_times": {"this_property": ["Our DFT code, r²SCAN single point with density of states (8 atoms, 6×6×6 k-mesh, 14×14×14 k-mesh for the density of states): 25 s on 16 vCPUs (Intel Xeon)."]}}